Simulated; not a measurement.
{"material": "amorphous Sb₂₁In₇Se₇₂", "family": "infrared chalcogenide glasses", "design": {"base": "Se", "second": "Sb", "second_percent": 21, "third": "In", "third_percent": 7, "fourth": null, "fourth_percent": 0}, "nominal_atomic_percent": {"In": 7.0, "Sb": 21.0, "Se": 72.0}, "method": "One cell of this glass. A learned potential (a NEP) made a melt of about 100 atoms at 1400 K. The DFT code then cooled it on r²SCAN+rVV10's own forces, from 1200 to 300 K at 14 K/ps under 0.3 GPa, at Γ, with large-core PAW datasets, a cutoff of 300 eV, a smearing of 0.15 eV, steps of 10 fs and a loose convergence of the electrons. It then relaxed the atoms and the volume at 0 K, with its usual datasets. One cell's values scatter about the glass's. The load was chosen to bring six trial glasses near their measured densities when a learned potential cooled them. So fast a quench leaves more disorder than a real glass has, and the composition may really crystallise or unmix. The DFT code calculated the cells in r²SCAN+rVV10 at Γ, without spin. A cell counts as relaxed if no force is over 0.15 eV/Å. A learned potential proposes how the ions follow a strain or a field, and directions in which it slides are pinned. That can leave one cell's modulus a fifth too high. The moduli are Voigt's averages, an upper bound. Neighbours are counted within 0.4 Å of the sum of their covalent radii but not across four-membered rings, and their means are over the atoms. The mean bond length averages each kind of bond's median. The formation energy is from the elements' crystals, in the same build and at the same cutoff but on their own k-meshes, with no correction. The electrons' responses are plain r²SCAN's. ε∞ and the Born charges are by perturbation theory, on a shifted 2×2×2 mesh. The spectrum is the DFT code's, of independent electrons on a 2×2×2 mesh, with the empty bands raised by HSE06's shift. Tauc's line is fitted where α is 100,000 to 400,000 per cm. The index is at 1550 nm, from that spectrum alone. The index leaves out the defects' absorption, below the Tauc gap or under 0.25 eV in r²SCAN. From that cut up to the foot of the range of Tauc's fit, or to 0.2 eV above the cut if that is higher, ε₂ is capped by a curve of Tauc's form, (1 − cut/E)², which is scaled to meet the spectrum there, so that ε₂ falls to zero with no step. That shape is a choice. The cut, and the share of ε₂ that the cap keeps, are the whole glass's. A nearly gapless cell's index can be a fifth from the others'. In plain r²SCAN this cell's gap is 0.31 eV at Γ, but 0.26 eV on the spectrum's mesh, so a gap at Γ overstates its band gap.", "check_against_measurements": "None of these values has been checked against measurements.", "atoms_in_the_cell": {"In": 7, "Sb": 21, "Se": 72}, "density_g_per_cm3": 4.984, "youngs_modulus_gpa": null, "mean_coordination": 2.6, "mean_bond_length_angstrom": 2.575, "formation_energy_ev_per_atom": -0.156, "static_dielectric_constant": 21.746, "refractive_index": 2.988, "tauc_gap_ev": 1.492, "bulk_modulus_gpa": null, "shear_modulus_gpa": null, "electronic_dielectric_constant": 10.702, "hse06_gap_between_levels_at_gamma_ev": 0.591, "failures": [], "structure_relaxed_by_dft": {"cubic_cell_side_angstrom": 14.445, "positions_angstrom": {"In": [[6.257, 8.45, 2.268], [9.927, 12.702, 12.93], [8.07, 11.524, 3.485], [4.13, 11.769, 2.772], [3.904, 2.697, 7.616], [10.044, 0.765, 3.214], [6.335, 4.843, 5.813]], "Sb": [[1.475, 13.115, 11.708], [4.558, 11.115, 9.468], [12.029, 0.346, 8.73], [12.314, 11.43, 4.956], [13.429, 13.032, 1.863], [6.646, 0.036, 0.115], [1.124, 12.387, 6.658], [9.417, 7.497, 5.272], [4.929, 6.414, 9.136], [10.61, 3.488, 7.869], [8.075, 4.797, 14.267], [8.169, 13.092, 7.639], [11.412, 5.325, 12.721], [13.93, 2.76, 0.276], [14.123, 6.133, 7.697], [13.92, 8.878, 3.017], [0.426, 2.378, 9.947], [2.218, 8.755, 11.436], [6.504, 1.073, 3.806], [5.462, 2.181, 11.114], [9.475, 9.409, 8.827]], "Se": [[4.927, 4.828, 11.308], [4.207, 7.485, 3.542], [1.933, 11.524, 9.676], [11.961, 2.734, 9.99], [3.651, 12.666, 13.101], [11.405, 12.368, 10.79], [0.709, 3.748, 7.806], [5.259, 5.101, 1.926], [8.954, 8.275, 11.147], [12.942, 10.69, 11.422], [0.809, 4.187, 11.712], [14.368, 11.481, 13.095], [5.895, 12.432, 4.917], [3.31, 10.461, 13.908], [8.226, 0.17, 12.538], [3.172, 9.433, 4.406], [11.527, 14.195, 0.17], [12.831, 8.824, 5.354], [3.099, 1.593, 9.874], [3.298, 4.117, 1.104], [12.555, 6.993, 1.839], [9.513, 10.435, 14.053], [2.036, 0.046, 0.831], [0.8, 0.499, 6.73], [1.416, 5.399, 1.776], [7.775, 9.724, 12.635], [8.596, 1.39, 5.289], [13.296, 6.779, 10.068], [2.551, 7.236, 13.563], [1.638, 2.511, 13.206], [11.719, 5.614, 6.818], [0.528, 1.308, 2.217], [2.79, 1.33, 5.716], [13.106, 12.022, 7.421], [8.143, 5.554, 4.136], [4.064, 9.668, 6.611], [11.152, 2.866, 1.987], [7.872, 11.282, 9.529], [9.185, 13.158, 1.872], [5.661, 13.931, 8.226], [8.692, 8.94, 3.156], [6.243, 10.301, 6.056], [6.528, 2.465, 8.172], [13.896, 3.415, 4.45], [0.251, 6.803, 13.252], [9.734, 6.76, 14.041], [4.796, 9.282, 11.303], [12.357, 14.075, 4.023], [13.238, 0.699, 13.25], [7.809, 7.95, 7.307], [5.436, 13.351, 10.514], [11.013, 6.13, 10.212], [7.564, 4.341, 11.736], [7.324, 4.735, 8.225], [7.609, 1.963, 1.63], [0.532, 11.821, 4.104], [3.913, 5.323, 6.955], [9.441, 0.286, 9.236], [9.805, 3.289, 12.684], [4.861, 1.766, 13.61], [9.784, 11.604, 5.738], [11.714, 4.156, 3.884], [3.831, 14.386, 2.347], [0.99, 5.148, 4.077], [2.325, 7.096, 9.423], [11.878, 1.677, 6.5], [5.958, 6.749, 0.256], [2.081, 10.763, 1.444], [12.06, 10.692, 2.22], [6.213, 10.904, 1.448], [5.021, 3.081, 4.393], [13.161, 8.237, 14.343]]}}, "notes_on_the_results": {"why_null": "Values of youngs_modulus_gpa, bulk_modulus_gpa and shear_modulus_gpa that aren't known to be sound are left out."}, "run_times": ["melt and quench on a learned NEP in LAMMPS, and an anneal on PET-MAD-S 1.6, of which only 4 hot melts are used here, 6 runs (100 atoms): 1,085 to 1,540 s each on 4 vCPUs (AMD EPYC).", "r²SCAN+rVV10 dynamics in the DFT code, for one of a quench's four stages, 16 runs (100 atoms): 188 to 283 s each on one H100.", "r²SCAN+rVV10 relaxation, 4 runs (100 atoms): 471 to 572 s each on 8 vCPUs (Intel Xeon).", "r²SCAN optical spectrum and HSE06 levels in the DFT code, 4 runs (100 atoms): 132 to 189 s each on 16 vCPUs (AMD EPYC).", "r²SCAN+rVV10 elastic constants in the DFT code, with the ions' moves proposed by the learned potential PET-MAD-S 1.6, 4 runs (100 atoms): 160 to 429 s each on 16 vCPUs (AMD EPYC).", "r²SCAN response to a field in the DFT code, 4 runs (100 atoms): 21 to 32 s each on one H100.", "r²SCAN+rVV10 force constants in the DFT code, along moves proposed by the learned potential PET-MAD-S 1.6, 4 runs (100 atoms): 120 to 309 s each on 16 vCPUs (AMD EPYC, Intel Xeon)."]}